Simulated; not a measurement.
{"formula": "Lu2WO6", "space_group": "P2/c", "property": "band gap under pressure", "method": {"name": "r²SCAN, from cells of slightly less and more volume with the shape and atoms relaxed, at 0 K", "program": "dft", "known_error": "In our tests of r²SCAN on nine mostly stiff crystals without moments, the gap's dE/d ln V was on average 1.0 eV from the measured one and its dE/dP 7 meV per GPa, though a soft crystal's error per GPa can be many times that."}, "notes": ["The slopes leave out spin–orbit coupling, which can change them.", "The remaining notes are on the crystal's structure and ground state.", "In a wide-gap oxide of Ti, V, Nb, Ta, Mo or W, the gap in r²SCAN is typically 0 to 15% below the measured edge of absorption, by our tests.", "With spin–orbit coupling a gap in r²SCAN is usually too narrow, so it needn't be nearer the real one than the gap without."], "caution": "Some of these results are doubtful; see the notes after them.", "structure": {"cell": {"a": 7.536, "b": 5.258, "c": 11.195, "beta": 104.74}, "sites": [["Lu", "2e", 0, 0.1833, 0.25], ["Lu", "2f", 0.5, 0.2395, 0.25], ["Lu", "4g", 0.2963, 0.3167, 0.9213], ["W", "4g", 0.2213, 0.2438, 0.6132], ["O", "4g", 0.012, 0.142, 0.8863], ["O", "4g", 0.1326, 0.3466, 0.4499], ["O", "4g", 0.2105, 0.4827, 0.2291], ["O", "4g", 0.2894, 0.036, 0.7744], ["O", "4g", 0.3476, 0.0332, 0.0696], ["O", "4g", 0.4396, 0.4588, 0.604]], "relaxed_in": "r²SCAN", "starting_structure": "a measured one from the Crystallography Open Database"}, "values": {"gap_slope_with_pressure_meV_per_GPa": 2.9, "gap_slope_with_log_volume_eV": -0.51, "least_direct_gap_slope_with_log_volume_eV": -0.48, "hydrostatic_bulk_modulus_GPa": 178}, "ground_state": {"method": "r²SCAN", "program": "dft", "energy_above_hull_meV_per_atom": 0, "band_gap_eV": 3.54, "band_gap_with_spin_orbit_eV": 3.38, "magnetic_order": "none"}, "notes_on_the_results": {"notes": ["With 2% less and more volume (steps of 0.02 in ln V), and the shape and atoms relaxed, the pressure changes by +3.73 and −3.40 GPa, which is a bulk modulus of 178 GPa. Each 1% of volume changes a by 0.35%, b by 0.28% and c by 0.33%, and the angles too.", "The r²SCAN gap changes by +8 meV when squeezed and by −13 meV when stretched, so dE/d ln V is −0.51 eV and dE/dP is 2.9 meV per GPa. The two sides differ, so that slope is rough.", "The least direct gap changes by +7 meV when squeezed and by −13 meV when stretched, so its dE/d ln V is −0.48 eV and its dE/dP is 2.7 meV per GPa. The two sides differ, so that slope is rough.", "A slope of under 1 eV in the volume is within the method's error, so even its sign is unsure.", "The remaining notes are on the crystal's structure and ground state.", "Learned potentials relaxed some other structures of this formula and put them higher, and DFT didn't calculate them, so one may still be lower.", "The ground state's band edges weren't searched for again with spin–orbit coupling, so its gap with that may be too wide."]}, "run_times": {"this_property": ["r²SCAN relaxation in a fixed cell, 7 runs (36 atoms, 96 k-points): from 41 s (3 steps) to 69 s (6 steps) on 16 vCPUs (AMD EPYC), summing to 6.4 min.", "r²SCAN single point with band energies, 3 runs (36 atoms, 24 k-points, bands at 56 k-points): 23 to 24 s each on 16 vCPUs (AMD EPYC), summing to 71 s.", "Together these used 2.0 vCPU-hours."]}}